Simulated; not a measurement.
{"formula": "La2CoC", "space_group": "Immm", "property": "magnetic moments under pressure", "method": {"name": "r²SCAN+rVV10, from cells of slightly less and more volume with the shape and atoms relaxed, at 0 K", "program": "dft", "known_error": "In our tests of r²SCAN on three strongly magnetic metals, the net moment's fall with pressure was within 12% of the measured one in two of them, but three times too small in YFe₂, and in 29 crystals whose d ln m/d ln V was 1 or more, another meta-GGA found no magnetic order in half, and typically differed by a factor of two in the rest."}, "notes": ["The remaining notes are on the crystal's structure and ground state.", "r²SCAN puts the magnetic metals Cr, Fe and Co too low in energy beside many of their compounds, so one that has been made can seem unstable, most of all where that element is among its competing phases.", "r²SCAN+rVV10 can give a metal moments that are too large, or that the real one lacks, and can choose the wrong order."], "caution": "Some of these results are doubtful; see the notes after them.", "values": {"log_moment_slope_with_log_volume": null, "hydrostatic_bulk_modulus_GPa": null}, "structure": {"cell": {"a": 3.621, "b": 3.766, "c": 14.248}, "sites": [["La", "4i", 0, 0, 0.3756], ["Co", "2a", 0, 0, 0], ["C", "2b", 0, 0.5, 0.5]], "relaxed_in": "r²SCAN+rVV10", "starting_structure": "a calculated one from the Alexandria database"}, "ground_state": {"method": "r²SCAN+rVV10", "program": "dft", "energy_above_hull_meV_per_atom": 17, "magnetic_order": "antiferromagnetic"}, "notes_on_the_results": {"notes": ["Under pressure the cell shears or folds, by up to 5.4%, so no slope is given.", "Its elastic constants didn't settle whether the structure is mechanically stable, and these results are for it with its symmetry kept."]}, "run_times": {"this_property": ["r²SCAN+rVV10 relaxation in a fixed cell, 7 runs (8 atoms, 462 k-points, spin-polarised): from 35 s (1 step) to 1.7 min (4 steps) on 16 vCPUs (Intel Xeon), summing to 7.3 min."]}}